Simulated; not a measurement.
{"formula": "BaAgAs", "space_group": "P6_3/mmc", "property": "point defect", "of": {"defect": "interstitial As"}, "method": {"name": "r²SCAN+rVV10 supercell at one k-point, searched from several starting structures in PBEsol, corrected for its size, and set against HSE06's band edges", "program": "VASP 6.6.1, with our DFT code for the band edges and the permittivity, and pydefect 0.10.1 for the correction"}, "notes": ["Charges from −1 to −3 were calculated, in a supercell of 48 atoms whose images lie 12.0 Å apart. There, at one mean-value k-point, away from Γ, VASP relaxed nine defect structures with PBEsol, and then, with r²SCAN+rVV10, the best at each charge that the defect held. A relaxation stops, often at its first step in the second functional, once it is predicted to gain under 4 meV more in the first or 8 meV in the second, and that gain is counted. One that runs out of steps may have up to 50 meV left. The size correction (after Kumagai and Oba) uses a static permittivity of 20 to 22 by axis, from our DFT code's perturbation theory with r²SCAN. That functional gives this crystal a direct gap of only 0.41 eV, so the permittivity is a rough one, from a coarse k-mesh that avoids the points of high symmetry."], "caution": "Some of these results are doubtful; see the notes after them.", "structure": {"cell": {"a": 4.607, "c": 8.91}, "sites": [["Ba", "2a", 0, 0, 0], ["Ag", "2c", "1/3", "2/3", 0.25], ["As", "2d", "1/3", "2/3", 0.75]], "relaxed_in": "r²SCAN+rVV10", "starting_structure": "a measured one from the Crystallography Open Database"}, "values": {"host_band_gap_eV": 0.69, "stable_charges": [0, -1], "further_charges_may_be_stable": true, "transition_levels": [{"charges": "0/-1", "above_valence_band_eV": 0.01, "below_conduction_band_eV": 0.68, "kind": "shallow acceptor"}], "formation_energy_with_fermi_level_at_valence_band_top_eV": {"0": 1.63, "-1": 1.63, "-2": 2.61, "-3": 3.68}, "formation_energy_with_fermi_level_in_mid_gap_eV": 1.29, "growth_for_these_energies": {"favours_the_defect": "most", "chemical_potentials_from_elements_at_0_K_eV": {"As": -0.17}, "in_equilibrium_with": ["elemental Ag", "solid BaAs₃ from the Materials Project"]}, "opposite_growth": {"chemical_potentials_from_elements_at_0_K_eV": {"As": -1.76}, "in_equilibrium_with": ["elemental Ag", "solid Ba₃As₂ (structure by analogy)"], "adds_to_formation_energy_eV": 1.59}}, "ground_state": {"method": "r²SCAN+rVV10", "program": "our DFT code", "energy_above_hull_meV_per_atom": 0, "magnetic_order": "none"}, "notes_on_the_results": {"notes": ["Aligned by the mean electrostatic potential, HSE06's valence-band top lies 0.20 eV below r²SCAN+rVV10's, and its conduction-band bottom 0.19 eV above r²SCAN+rVV10's, whose gap is 0.30 eV with the supercell's settings. Unless it is said below, a deep level stays put while those edges move, so its depth changes by that edge's shift.", "The level (0/−1) is shallow: no supercell had that charge, and a hydrogen-like model with a calculated band mass of 0.18 free-electron masses binds it by under 0.01 eV.", "At a charge of −1, it has 1 As at 2.49 Å, 3 Ag at 2.71 to 2.80 Å and 1 Ba at 3.03 Å, and one As atom has moved 1.3 Å away from it.", "At a charge of −3 it or the atoms near it can rearrange, but the best such structure that was found misses being stable by 0.67 eV where it comes nearest: it has 4 Ag at 2.73 to 2.79 Å, 1 As at 2.87 Å and 3 Ba at 2.99 Å, and one As atom has moved 1.4 Å away from it.", "From its element at 0 K, whatever else that would form, it costs 0.17 eV less.", "No run was made at a charge of 0, so a deeper state there isn't ruled out. No run was made at a positive charge, since the search stops where PBEsol shows no level of the defect's own for more holes, so such a state isn't ruled out.", "At a charge of −2, where it isn't stable, the last carriers may be the band's own, which only so small a cell holds near the defect. Only its likeliest places were calculated, so a lower one may have been missed. Only the nearest neighbours are listed, so longer bonds may be left out.", "The remaining notes are on the crystal's structure and ground state.", "In r²SCAN+rVV10, a gap as narrow as this crystal's is often half the real one, or less."], "on_the_method": {"known_error": "This sort of defect wasn't checked systematically, but donors' levels deeper than 0.1 eV were 0.4 eV from measured ones on average, and anion vacancies' 0.6 eV; formation energies were 0.5 eV off for Schottky and Frenkel pairs, nearly all in halides, and a like calculation of neutral oxygen vacancies was 0.8 eV off."}}, "run_times": {"this_property": ["Our DFT code, r²SCAN single point, 2 runs (6 atoms): 6 s (75 k-points) and 8 s (320 k-points) on 4 vCPUs (AMD EPYC).", "Our DFT code, r²SCAN single point with band energies, 2 runs (6 atoms, 196 k-points): 8 s (bands at 3 k-points) and 19 s (bands at 76 k-points) on 4 vCPUs (AMD EPYC).", "Our DFT code, HSE06 single point (6 atoms, 108 k-points): 23 s on 16 vCPUs (Intel Xeon).", "Our DFT code, r²SCAN single point with band energies (6 atoms, 196 k-points, bands at 4 k-points): 10 s on 4 vCPUs (Intel Xeon).", "Our DFT code, r²SCAN DFPT permittivity and Born charges with their ground state (6 atoms, 75 k-points): 5.0 min on 4 vCPUs (Intel Xeon).", "Our DFT code, r²SCAN DFPT Γ-point phonons with their ground state (6 atoms, 75 k-points): 16 min on 4 vCPUs (Intel Xeon).", "pydefect, finite-size charge corrections, 12 runs: 2 to 3 s each on 4 vCPUs, summing to 26 s.", "Its runs, timed or not, include those on the perfect crystal, and any on an element, but not those behind its hull of competing phases."]}}